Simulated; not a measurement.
{"formula": "AgTaF6", "space_group": "P4_2/mcm", "property": "band gap", "method": {"name": "HSE06, without phonons or spin–orbit coupling, but for the values that name the coupling", "program": "dft", "known_error": "In our tests on ten ionic halides to which it gave 4 to 6 eV, HSE06 was 1.1 to 2.6 eV narrower than the measured band gap."}, "notes": ["The change that spin–orbit coupling makes to the gap is from HSE06 made self-consistent with it."], "values": {"band_gap_eV": 5.53, "gap_type": "indirect", "valence_top_at": "M", "conduction_bottom_at": "Γ", "least_direct_gap_eV": 5.56, "least_direct_gap_at": "Γ", "band_gap_with_spin_orbit_eV": 5.4, "gap_type_with_spin_orbit": "indirect, but nearly direct", "least_direct_gap_with_spin_orbit_eV": 5.42}, "structure": {"cell": {"a": 5.007, "c": 9.383}, "sites": [["Ag", "2b", 0, 0, 0.25], ["Ta", "2c", 0.5, 0.5, 0], ["F", "4i", 0.2303, 0.2303, 0], ["F", "8o", 0.308, 0.308, 0.3575]], "relaxed_in": "r²SCAN", "starting_structure": "a measured one from the Crystallography Open Database"}, "ground_state": {"method": "r²SCAN", "program": "dft", "energy_above_hull_meV_per_atom": 0, "band_gap_eV": 3.96, "band_gap_with_spin_orbit_eV": 3.83, "magnetic_order": "none"}, "run_times": {"this_property": ["HSE06 single point with band energies, 2 runs (16 atoms, bands at 1 k-point): 18 s (32 k-points) and 29 s (18 k-points) on 16 vCPUs (AMD EPYC).", "HSE06+SOC single point with band energies (16 atoms, 18 k-points, bands at 1 k-point): 2.7 min on 16 vCPUs (AMD EPYC).", "Together these used 55 vCPU-minutes."]}}